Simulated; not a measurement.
{"property": "capture of carriers at a defect's level", "host": "α-quartz SiO₂", "formula": "SiO2", "space_group": "P3_221", "defect": "As on a site of Si next to C on a site of O", "symbol": "As_Si–C_O", "level": "(+1/0)", "series": ["Capture at the levels of As_Si–C_O in α-quartz SiO₂", "Capture at the (+1/0) level of As_Si in α-quartz SiO₂, alone and with a neighbouring defect", "Capture at the (+1/0) level of C_O in α-quartz SiO₂, alone and with a neighbouring defect"], "method": "Every value is calculated by DFT, and not measured, in our plane-wave PAW DFT code. Each is under its method's name: the screened hybrid HSE06; DD-r²SCAN, which is r²SCAN with a share of 1/ε∞ = 0.417 of unscreened exact exchange; the middle-range hybrid HISS; or plain r²SCAN, whose gap is too narrow. The cell has 144 sites, on r²SCAN's lattice, with one mean-value k-point and smooth cutoffs centred on 510 eV (HSE06 and HISS) and 540 eV (DD-r²SCAN and r²SCAN). Each charge's start came from a search of many sites, shapes and spins in r²SCAN and HSE06, on an earlier build. HSE06 relaxed those starts. To find two states that a downhill path joins, one charge's structure is then given the other charge and relaxed. Each method relaxed both states at those spins, and followed each along the line through the minima, with closed shells kept unpolarised. Lower electronic states were searched for at both minima's structures, and not at the other points. The points take a looser SCF tolerance than the default, which moved a test's energy by under 0.2 meV. Where the carrier leaves its orbital on the defect, the difference of the two curves is extended as a straight line. Levels have Kumagai and Oba's correction (Phys. Rev. B 89, 195205), and count from that method's own band edges. The ions beyond the cell are added, as a second vibration that a point charge displaces, to the relaxation energies, Huang–Rhys factors, light, barriers and cross-sections. Cross-sections follow Alkauskas, Yan and Van de Walle (Phys. Rev. B 90, 075202), on each method's anharmonic curves. All take HSE06's electron–phonon coupling with the bands within 26 meV of the edge, uncorrected for the cell's charge, and a point charge's Sommerfeld factor at HSE06's harmonic mean mass. That analysis is by our own code. There is no spin–orbit coupling, dispersion term, vibrational entropy or narrowing of the gap by vibrations.", "lab_check": {"result": "This kind missed most of the marks that were set before it was compared with measurements. Only its levels passed. The figures are HSE06's, mostly for Si, Ge and GaN, and no gate oxide or silicon nitride was checked.", "levels": "Passed in HSE06 and DD-r²SCAN, and missed in the other two. 55 of 57 were found, and missed by 0.13 eV on average (10% of the gap), and by up to 0.67. DD-r²SCAN's missed by 0.13, HISS's by 0.18 and r²SCAN's by 0.28. Differences within a host missed by 0.14 eV, which is 90% of their mean size, though those over 0.2 eV had the right sign in 93% of pairs. The only three in oxides (Ga₂O₃ and ZnO) were all about 0.4 eV too shallow (34 to 71% of their depth). HSE06's gaps of GaN and AlN are 8% too narrow, and the other hybrids' 5 to 16% too wide. Oxides' gaps may be further off.", "relaxation_energies": "Missed. 20 were too large by 0.17 eV on average (53% of the measured mean), as an offset and not a factor, and the other hybrids' were larger still. In GaN about 0.07 eV of that comes from how the measured ones are defined. Changes within a host were good to 28%, and those over 0.1 eV had the right sign in 96% of pairs. Ten phonon energies were 37% too low, largely as they leave out the ions beyond the cell.", "light": "Missed. All 16 energies were too low, by 0.45 eV on average (17%; DD-r²SCAN's missed by 12% and HISS's by 11%) and by up to 1.3 in ZnO, though changes over 0.2 eV within a host all had the right sign. Ten widths in GaN were within 11% on average, but their order was unreliable.", "cross_sections": "Missed badly. 30 of 44 got a value. The 16 that release under three times their relaxation energy were off by a median factor of 10, and by up to 10⁵. The other 14 were off by a median factor of about 6,000, and by up to 10¹⁰ or more, nearly all too low, as were all 7 at attractive centres.", "barriers": "Missed. The cross-sections' own had a value for only 11, which missed by 0.02 eV on average, or as much as their size. Of the 16 classical barriers on the curves, 8 were under 0.1 eV, and the rest were 0.12 to 2.3 eV. So a high barrier or a small cross-section here doesn't show that the real capture is slow."}, "known_error": "A random sample, of 69 levels of 25 defects, was repeated in HSE06 in a cell about twice as large, at one k-point. In gaps over 2 eV the levels moved by 0.3% of the gap on average, the relaxation energies by 1.5% of their mean and the barriers by 5% of theirs. In narrower gaps those were 1.3%, 7% and 27%, the last mostly in a few cases. Cross-sections typically moved under twofold, but at worst by over 10⁵ (in Ge). By the later, fuller set of those repeats, about one in nine distances between the minima, and one in seven Huang–Rhys factors, moved by 10% or more. Searching 26 crossings in all coordinates changed their barriers by about 20% of their mean, and lowered 5 by over 0.1 eV. In a small cell, VASP's HSE06 repeated 172 sums of the two relaxation energies to 0.3% of their mean in the wider gaps, and to 0.5% in the narrower. In one more it ended in another electronic state, and was 55% higher. A barrier that rests on an extended curve is rough. Searching 61 defects again, with three times the random moves, found a lower state at 7 of their 183 stable charges (4%).", "definitions": "Q is the mass-weighted distance along the straight line from the higher charge's minimum (x = 0) to the lower's (x = 1). A charge's relaxation energy is its energy at the other's structure above its own minimum. Its phonon energy is from the cell's curvature along Q about that minimum, and its Huang–Rhys factor counts the phonons in its relaxation. A barrier on the curves is the least classical energy at which the two states meet, with the carrier at its band's edge. Tunnelling or a crossing off the line can make a real activation energy far lower, and a repulsive centre's field adds to it. Marcus's is (released − λ)²/4λ, for the mean relaxation energy λ, where the two are within twofold. A capture is inverted if it releases more than the final charge's relaxation energy. Light's energies are vertical ones, between the level and that band's edge. They're given where they lie in the gap and both charges keep the carrier on the defect, and don't show that it glows. A width is at half height, for a Gaussian. It takes one vibration along the line for all those in the cell, and so is narrower than they would give wherever soft and stiff ones both take part. A cross-section is for direct capture by many phonons alone, into one final structure, and is the coefficient over √(3kT/m), with the density-of-states mass. It leaves out capture through excited or hydrogen-like states, other vibrations, Auger capture and light, so a real one can be far larger. The carrier is taken to be in its band, though many oxides trap holes by themselves. A host's atom between the sites, with an empty site beside it, has sometimes just swung aside by about 1 Å, with its bonds whole. A small v is a vacancy.", "notes_with_values_in_HSE06_unless_they_name_another_method": ["Some of these results are doubtful; see the notes after them."], "band_gap_eV": {"HSE06": 7.82, "DD-r²SCAN": 10.58, "HISS": 8.97, "r²SCAN": 6.61}, "level_above_valence_band_eV": {"HSE06": 3.0, "DD-r²SCAN": 4.48, "HISS": 3.58, "r²SCAN": 2.09}, "distance_between_the_minima_u½Å": {"HSE06": 2.55, "DD-r²SCAN": 2.65, "HISS": 2.57, "r²SCAN": 2.51}, "longest_move_of_an_atom_Å": {"HSE06": 0.29, "DD-r²SCAN": 0.31, "HISS": 0.29, "r²SCAN": 0.29}, "part_of_each_relaxation_energy_from_ions_beyond_the_cell_eV": 0.33, "states": [{"charge": 1, "net_spin_μB": 0, "structure_in_HSE06": "One C lies 0.98 Å from a 2-fold site of O, with 1 O at 1.24 Å, 1 Si at 1.94 Å and 1 As at 2.00 Å. One As lies between the sites, with 2 O at 1.77 Å and 1 C at 2.00 Å. A 4-fold site of Si is empty, 1.27 Å from the C and 1.35 Å from the As. Those two atoms are 2.00 Å apart.", "relaxation_energy_eV": {"HSE06": 1.4, "DD-r²SCAN": 1.52, "HISS": 1.49, "r²SCAN": 1.31}, "phonon_energy_meV": {"HSE06": 36, "DD-r²SCAN": 36, "HISS": 37, "r²SCAN": 35}, "Huang_Rhys_factor": {"HSE06": 33.0, "DD-r²SCAN": 35.0, "HISS": 34.0, "r²SCAN": 30.0}}, {"charge": 0, "net_spin_μB": 1, "structure_in_HSE06": "One C lies 0.99 Å from a 2-fold site of O, with 1 O at 1.35 Å, 1 Si at 1.85 Å and 1 As at 1.89 Å. One As lies between the sites, with 2 O at 1.79 Å and 1 C at 1.89 Å. A 4-fold site of Si is empty, 1.30 Å from the C and 1.22 Å from the As. Those two atoms are 1.89 Å apart.", "relaxation_energy_eV": {"HSE06": 1.45, "DD-r²SCAN": 1.55, "HISS": 1.53, "r²SCAN": 1.4}, "phonon_energy_meV": {"HSE06": 40, "DD-r²SCAN": 40, "HISS": 40, "r²SCAN": 39}, "Huang_Rhys_factor": {"HSE06": 31.0, "DD-r²SCAN": 33.0, "HISS": 32.0, "r²SCAN": 30.0}}], "electron_capture": {"reaction": "As_Si–C_O(+1) + e⁻ → As_Si–C_O(0)", "centre": "attractive", "energy_released_eV": {"HSE06": 4.82, "DD-r²SCAN": 6.1, "HISS": 5.39, "r²SCAN": 4.52}, "barrier_on_the_curves_eV": {"DD-r²SCAN": "over 2.5", "HISS": "over 2.5"}, "Marcus's_barrier_eV": {"HSE06": 2.02, "DD-r²SCAN": "over 2.5", "HISS": 2.5, "r²SCAN": 1.85}, "emitted_light_eV": {"HSE06": 3.37, "DD-r²SCAN": 4.55, "HISS": 3.86, "r²SCAN": 3.12}, "its_width_at_0_K_eV": {"HSE06": 0.67, "DD-r²SCAN": 0.68, "HISS": 0.68, "r²SCAN": 0.66}, "absorbed_light_that_frees_the_carrier_eV": {"HSE06": 6.22, "DD-r²SCAN": 7.62, "HISS": 6.88, "r²SCAN": 5.83}, "doubts_on_the_cross_section": "In HSE06 the capture releases over three times its relaxation energy, where one vibration gives far too little, and other routes usually take over. An attractive centre often captures much faster through its hydrogen-like states.", "direct_multiphonon_cross_section_at_300_K_cm²": {"HSE06": "under 1e-24", "DD-r²SCAN": "under 1e-24", "HISS": "under 1e-24", "r²SCAN": "under 1e-24"}, "in_HSE06": {"coupling_eV_per_u½Å": 0.053, "coupling_taken_at": "As_Si–C_O(0)", "Sommerfeld_factor_at_300_K": 25.0}}, "hole_capture": {"reaction": "As_Si–C_O(0) + h⁺ → As_Si–C_O(+1)", "centre": "neutral", "energy_released_eV": {"HSE06": 3.0, "DD-r²SCAN": 4.48, "HISS": 3.58, "r²SCAN": 2.09}, "Marcus's_barrier_eV": {"HSE06": 0.43, "DD-r²SCAN": 1.41, "HISS": 0.72, "r²SCAN": 0.1}, "emitted_light_eV": {"HSE06": 1.6, "DD-r²SCAN": 2.96, "HISS": 2.1, "r²SCAN": 0.78}, "its_width_at_0_K_eV": {"HSE06": 0.66, "DD-r²SCAN": 0.69, "HISS": 0.68}, "absorbed_light_that_frees_the_carrier_eV": {"HSE06": 4.46, "DD-r²SCAN": 6.03, "HISS": 5.11, "r²SCAN": 3.49}, "doubts_on_the_cross_section": "With the coupling at As_Si–C_O(0) instead, HSE06 gives 4.2e-20 cm².", "direct_multiphonon_cross_section_at_300_K_cm²": {"HSE06": 3.9e-21, "DD-r²SCAN": "under 1e-24", "HISS": 2.5e-23, "r²SCAN": 3.5e-18}, "in_HSE06": {"coupling_eV_per_u½Å": 0.0015, "coupling_taken_at": "As_Si–C_O(+1)", "Sommerfeld_factor_at_300_K": 1.0, "coefficient_at_300_K_cm³_per_s": 2.2e-14, "cross_section_cm²": {"150 K": 1.9e-21, "450 K": 1.1e-20}, "its_activation_energy_near_300_K_eV": 0.05}}, "agreement_between_methods": {"the_level_lies": {"in the gap's lower half": "HSE06, DD-r²SCAN, HISS and r²SCAN"}, "the_lower_barrier_on_the_curves_is": {"the hole's": "HSE06, DD-r²SCAN, HISS and r²SCAN"}, "the_electron's_capture_is": {"inverted": "HSE06, DD-r²SCAN, HISS and r²SCAN"}, "the_hole's_capture_is": {"inverted": "HSE06, DD-r²SCAN, HISS and r²SCAN"}, "range_of_λ_among_the_hybrids_as_percent_of_its_mean": 7}, "atoms_in_HSE06": {"orbital_that_takes_the_carrier": "By Löwdin's projections at x = 0.5 and one k-point, which can make like atoms differ, it has 64% on C1 (mostly p) and 17% on O1 (mostly p), and 0% on the half of the atoms that is furthest from the defect.", "bonds_and_near_distances_that_change_most_Å_from_+1_to_0": ["C1–As1 1.998 → 1.892", "O1–C1 1.244 → 1.348", "O1–Si2 1.739 → 1.637", "Si1–C1 1.943 → 1.851", "Si2–O5 1.582 → 1.612", "Si2–O6 1.599 → 1.623"], "columns": "atom | place at x = 0, in Å from the defect's middle | move to x = 1, in Å | moments at x = 0 and 1, in μB | Bader charges likewise", "nearest_atoms": ["C1 | -0.86 0.53 0.16 | -0.02 0.03 0.02 | 0.00 0.57 | 0.12 -0.47", "As1 | 0.55 -0.89 0.16 | -0.09 0.11 -0.03 | 0.00 0.08 | 1.66 1.61", "O1 | -0.72 1.39 -0.73 | 0.04 0.26 0.14 | 0.00 0.14 | -1.35 -1.42", "O2 | 1.78 0.34 0.52 | 0.06 -0.02 -0.08 | 0.00 0.03 | -1.44 -1.46", "O3 | 0.56 -0.80 -1.60 | 0.00 0.06 -0.05 | 0.00 0.02 | -1.44 -1.46", "Si1 | -2.36 0.39 1.39 | 0.06 0.01 -0.02 | 0.00 0.08 | 3.26 3.25", "O4 | -3.45 0.88 0.35 | -0.06 0.05 0.13 | 0.00 0.01 | -1.66 -1.67", "Si2 | -1.32 2.34 -2.06 | 0.07 -0.03 0.09 | 0.00 0.02 | 3.35 3.34", "O5 | -2.19 3.49 -1.40 | 0.01 0.06 -0.11 | 0.00 0.00 | -1.67 -1.67", "O6 | -0.12 2.90 -2.95 | 0.02 -0.02 -0.01 | 0.00 0.00 | -1.66 -1.67"]}, "curves_in_HSE06": {"columns": "x | Q in u½Å | the cell's energy in eV above its own minimum, of As_Si–C_O(+1) | of As_Si–C_O(0). Brackets mark a point that the curve leaves out, as one charge's electrons are changing their state there or before it, and a dash one that wasn't obtained.", "points": ["-1.78 | -4.55 | 2.586 | 6.347", "-1.26 | -3.22 | 1.376 | 4.647", "-0.80 | -2.03 | 0.579 | 3.200", "-0.37 | -0.94 | 0.130 | 1.993", "0.00 | 0.00 | 0.000 | 1.121", "0.25 | 0.64 | 0.064 | 0.649", "0.50 | 1.28 | 0.261 | 0.295", "0.75 | 1.91 | 0.596 | 0.075", "1.00 | 2.55 | 1.069 | 0.000", "1.34 | 3.42 | 1.935 | 0.145", "1.69 | 4.32 | 3.046 | 0.602", "2.06 | 5.25 | 4.360 | 1.398", "2.44 | 6.23 | (5.911) | 2.593"]}, "host_crystal": {"primitive_cell_Å": ["4.9192 0.0000 0.0000", "-2.4596 4.2602 0.0000", "0.0000 0.0000 5.4160"], "supercell_matrix": [[-2, 1, 0], [-2, -3, 0], [2, 1, 2]], "nearest_image_Å": 13, "means_over_directions_in_r²SCAN": {"optical_permittivity": 2.4, "static_permittivity": 4.5, "mean_longitudinal_optical_phonon_meV": 124}, "masses_of_one_band_and_valley_in_HSE06": {"electron": {"density_of_states": 0.49, "harmonic_mean": 0.49}, "hole": {"density_of_states": 4.2, "harmonic_mean": 3.0}}}, "notes_on_the_results": {"notes_with_values_in_HSE06_unless_they_name_another_method": ["In As_Si–C_O(+1), As has left its site.", "The search for starts, in HSE06 or r²SCAN, met a state well under its own lowest As_Si–C_O(+1), at this charge or another, in which the host had rearranged further or another defect had formed. That state wasn't taken as a start.", "In As_Si–C_O(0), As has left its site.", "A level that involves a strongly relaxed state can depend on the cell. "]}, "run_times": ["HSE06 relaxation and search for lower electronic states in our DFT code, 3 runs (144 atoms): 18 to 26 s each on one H100.", "HSE06 in our DFT code: both charges' relaxations, the points of both curves, and the searches for lower electronic states (144 atoms): 199 s on one H100.", "HSE06 relaxation of the perfect supercell, and band edges in the primitive cell, in our DFT code (144 atoms): 15 s on one H200.", "HSE06 electron–phonon couplings with the band edges in our DFT code (144 atoms): 102 s on one H100.", "DD-r²SCAN in our DFT code: both charges' relaxations, the points of both curves, and the searches for lower electronic states (144 atoms): 236 s on one H100.", "DD-r²SCAN relaxation of the perfect supercell, and band edges in the primitive cell, in our DFT code (144 atoms): 14 s on one H200.", "HISS in our DFT code: both charges' relaxations, the points of both curves, and the searches for lower electronic states (144 atoms): 185 s on one H100.", "HISS relaxation of the perfect supercell, and band edges in the primitive cell, in our DFT code (144 atoms): 24 s on one H200.", "r²SCAN in our DFT code: both charges' relaxations, the points of both curves, and the searches for lower electronic states (144 atoms): 664 s on 32 vCPUs (AMD EPYC 9755).", "r²SCAN relaxation of the perfect supercell, and band edges in the primitive cell, in our DFT code (144 atoms): 10 s on 32 vCPUs (AMD EPYC)."]}